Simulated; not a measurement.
{"formula": "Cu3GeSe4", "space_group": "I-42m", "property": "Bader charges", "method": {"name": "r²SCAN, with Bader's analysis of the density", "program": "our DFT code", "known_error": "In our tests on over 100 crystals, our DFT code's and VASP's mean charges of an element differed by 0.01 e in the median, and by about 0.3 e at most, in perchlorates, where our DFT code's match a calculation with all the electrons."}, "notes": ["A Bader charge is not an oxidation state: in a salt it's usually smaller, and in an alloy it also counts how the atoms share the space.", "Our own script averages the atoms' charges, and gives any maximum of the density on a bond between two like atoms of a non-metal or metalloid to those atoms.", "Electrons between the atoms, as in an electride, count as an atom's unless the density has a maximum there."], "structure": {"cell": {"a": 5.511, "c": 11.101}, "sites": [["Cu", "2a", 0, 0, 0], ["Cu", "4d", 0, 0.5, 0.25], ["Ge", "2b", 0, 0, 0.5], ["Se", "8i", 0.2484, 0.2484, 0.1269]], "relaxed_in": "r²SCAN", "starting_structure": "a calculated one from the Open Quantum Materials Database"}, "values": {"mean_charges_e": {"Cu": 0.46, "Ge": 0.94, "Se": -0.58}, "mean_basin_volumes_Å3": {"Cu": 14.7, "Ge": 16.6, "Se": 27.0}}, "ground_state": {"method": "r²SCAN", "program": "our DFT code", "energy_above_hull_meV_per_atom": 0, "magnetic_order": "none"}, "run_times": {"this_property": ["Our DFT code, r²SCAN single point with Bader charges (8 atoms, 600 k-points): 37 s on 4 vCPUs (AMD EPYC)."]}}